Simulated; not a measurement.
{"material": "amorphous SiO₂/largely crystalline HfO₂ with an oxide layer of 50% Hg and 50% Sn", "family": "dipole layers between amorphous silica and largely crystalline hafnia", "design": {"dopant": "Hg", "codopant": "Sn", "share": 50}, "added_cations_1e14_per_cm2": {"Hg": 3.63, "Sn": 3.63}, "method": "Learned potentials made this structure. NEP89 quenched the two films, and PET-MAD relaxed them, and then, with every mass set to 25 u, melted the middle of the stack at 5000 K, held it at 3200 K for 4.5 ps, cooled it to 1400 K in 9 ps and then to 100 K, and relaxed it. r²SCAN at 500 eV (PAW, Γ point, dipole correction) then relaxed it for up to 12 steps, towards 0.12 eV/Å. Atoms tagged 0 stayed where the potentials put them, and those tagged 2 moved as one body. The undoped stacks' and crystalline oxides' values were calculated beforehand in the DFT code, with the same PAW files. A threshold shift is the vacuum step of a blank, which is the same stack with a layer of HfO₂, less this stack's.", "check_against_measurements": "This method missed its check: for six elements, differences between mean shifts were 0.32 V off, where 0.25 was allowed and predicting no change gives 0.44. That supports a large change's direction, and not its size. The other quantities are unchecked. No measured shift was compared for Hg. No measured shift was compared for Sn.", "limits": "There is no silicon channel, gate metal or fixed charge, and the layer was put at the interface by hand. The potentials have no explicit long-range electrostatics. PET-MAD's energies favour large dipoles more than r²SCAN's do, so it probably exaggerates differences between layers. The slab's free faces can set its gap. The melt's height is fixed by an assumed volume for each oxide, which the added thickness mostly repeats.", "note": "This is one small glass. Its step scatters from glass to glass by 0.6 to 1.2 V, depending on the layer, so only the mean of many is a prediction. A state's shares are as the DFT code divides it among the atoms, and another division would give other shares.", "zero_of_the_shifts": "The blank only adds HfO₂ to HfO₂, which should shift nothing, yet its vacuum step lies 0.26 ± 0.05 V from that of the stack with no layer, for an unknown cause. So the zero of these shifts is unsure by about that much, and those from the blank were mostly more negative than the measured ones.", "threshold_shift_of_all_cells_V": {"mean": -0.387, "standard_error": 0.074, "cells": 104, "mean_from_the_stack_with_no_layer": -0.126}, "r2SCAN": {"vacuum_step_hafnia_less_silica_eV": -0.463, "slab_gap_eV": 1.675, "highest_filled_state_shares": {"O": 0.95, "Si": 0.0, "Hf": 0.05, "Hg": 0.0, "Sn": 0.0}, "lowest_empty_state_shares": {"O": 0.51, "Si": 0.02, "Hf": 0.02, "Hg": 0.4, "Sn": 0.06}, "threshold_shift_V": -1.461, "largest_force_left_eV_per_angstrom": 1.248, "dopants": {"Hg": {"effective_coordination_number": 2.03, "oxygen_bond_angstrom": 2.037, "share_of_its_oxygens_on_Si": 0.38, "share_of_its_oxygens_on_Hf": 0.5}, "Sn": {"effective_coordination_number": 4.64, "oxygen_bond_angstrom": 2.025, "share_of_its_oxygens_on_Si": 0.2, "share_of_its_oxygens_on_Hf": 0.6}}, "Si_O_Si_bridges": 45, "oxygens_on_one_Si": 6, "O_O_bonds": 0}, "structure_from_the_learned_potentials": {"cell_angstrom": [10.5, 10.5, 29.0], "elements": "O O O O O Si O Si O O O O Si O Si O Si O Si O O O O Si O Si Si Si O Si O O O Si O Si Si O Si Si O O Si O O Si O Si O O O O O O O Si Si O O O O Si O O O O O O Si O O Si O O O O Hf O Hf Hf Hf Hf O O O O O O O Hf O O O O O O Hf O Hf Hf O O O O O O Hf O O O O Hf O Hf O O O Hf O Hf O O O O Hf O O O O O Hf Hf Hf O O Hf Hf O O Hf O Hf Hf Hf O Hg O Sn Hg O O O Hg O O O Hg O O O O Sn Sn Sn", "tags": "11101000101010011001111111101001000111111101001000110011101000000100001011211122222121222121112122121111212211212121222222112212221211111211211211111111111111111111", "positions_angstrom": [[4.243, 1.552, 10.329], [2.748, 8.067, 10.057], [6.151, 5.178, 11.374], [7.817, 4.798, 7.926], [10.476, 3.806, 12.007], [1.522, 1.25, 6.176], [5.402, 3.393, 7.669], [4.64, 0.647, 6.307], [6.496, 10.012, 12.884], [2.52, 8.545, 5.356], [4.163, 4.424, 9.74], [1.077, 5.396, 6.656], [4.326, 0.346, 9.295], [9.558, 6.74, 7.888], [8.636, 4.002, 6.77], [9.327, 1.124, 9.213], [4.212, 8.378, 10.75], [3.071, 0.876, 6.062], [10.462, 2.067, 8.529], [4.158, 8.775, 12.299], [7.502, 8.785, 15.42], [7.395, 6.704, 9.435], [4.197, 0.813, 12.959], [10.026, 5.37, 11.806], [10.338, 1.232, 11.632], [2.177, 5.786, 13.032], [4.913, 9.866, 13.259], [1.106, 8.886, 6.073], [8.88, 5.716, 12.897], [4.436, 5.568, 5.674], [0.708, 10.421, 5.613], [0.749, 2.828, 9.733], [4.964, 9.688, 5.673], [10.241, 6.297, 6.468], [1.336, 2.779, 5.57], [7.729, 9.134, 12.251], [4.61, 4.611, 11.298], [8.407, 10.003, 11.076], [3.815, 1.922, 11.844], [8.92, 1.021, 10.811], [4.978, 7.042, 10.351], [9.491, 5.448, 10.219], [2.011, 4.146, 6.202], [3.369, 5.349, 12.001], [1.316, 8.785, 7.7], [4.153, 4.334, 8.154], [2.241, 2.302, 11.896], [5.995, 3.208, 6.145], [0.04, 7.7, 5.69], [4.352, 5.691, 7.295], [0.899, 6.236, 12.1], [8.834, 8.592, 13.294], [7.597, 3.036, 6.039], [9.241, 5.176, 5.801], [2.829, 10.347, 8.988], [0.739, 2.551, 11.337], [6.488, 6.648, 10.746], [9.753, 3.099, 7.511], [7.029, 7.764, 11.744], [5.626, 4.54, 5.28], [3.855, 8.33, 7.594], [4.02, 8.399, 5.965], [4.667, 7.1, 5.229], [5.421, 1.825, 5.541], [1.115, 1.322, 7.721], [5.044, 9.587, 10.02], [2.792, 3.655, 7.556], [5.012, 0.698, 7.891], [2.661, 8.774, 8.617], [3.067, 4.83, 5.16], [4.732, 3.219, 12.135], [8.626, 5.834, 8.856], [7.212, 8.066, 18.025], [2.179, 3.1, 19.872], [2.238, 1.987, 23.838], [9.472, 1.548, 16.322], [5.676, 6.678, 18.556], [2.287, 2.482, 16.413], [7.488, 8.384, 23.411], [2.237, 5.798, 22.316], [0.488, 8.386, 23.414], [0.488, 3.134, 23.413], [7.488, 6.911, 22.023], [9.162, 8.217, 19.713], [0.487, 9.636, 21.829], [7.541, 0.132, 18.172], [0.489, 1.663, 22.024], [5.739, 7.239, 23.837], [0.488, 4.386, 21.831], [7.508, 4.167, 19.695], [9.236, 9.678, 23.785], [0.45, 8.008, 18.03], [2.168, 5.567, 20.113], [0.324, 5.468, 18.131], [9.237, 1.987, 23.837], [9.241, 0.263, 20.156], [3.989, 8.384, 23.414], [7.487, 1.662, 22.023], [5.88, 9.363, 16.463], [5.737, 5.798, 22.315], [4.716, 10.062, 18.026], [3.843, 7.612, 18.526], [5.77, 5.473, 20.255], [4.407, 5.038, 18.149], [2.238, 7.238, 23.84], [9.205, 5.546, 20.15], [5.737, 0.549, 22.313], [9.238, 7.237, 23.839], [5.774, 0.264, 20.214], [6.289, 6.281, 14.174], [3.986, 4.384, 21.832], [2.008, 6.788, 18.471], [7.487, 9.635, 21.828], [4.077, 3.95, 19.714], [3.986, 9.634, 21.83], [5.852, 2.937, 19.932], [2.235, 9.679, 23.788], [2.237, 0.549, 22.314], [0.488, 6.912, 22.024], [9.238, 0.55, 22.312], [5.738, 1.988, 23.838], [5.737, 4.43, 23.79], [5.289, 7.396, 16.523], [4.75, 9.404, 14.783], [7.488, 3.134, 23.414], [3.988, 1.662, 22.025], [0.526, 0.293, 18.189], [3.987, 6.911, 22.027], [7.486, 4.385, 21.83], [2.235, 4.429, 23.79], [9.256, 1.551, 18.461], [9.238, 5.798, 22.315], [7.446, 9.292, 19.709], [9.069, 6.57, 16.073], [2.548, 6.138, 16.532], [0.415, 9.366, 19.63], [3.963, 9.242, 19.747], [9.237, 4.428, 23.787], [2.401, 0.308, 19.993], [5.861, 1.403, 18.502], [5.738, 9.68, 23.787], [0.379, 4.204, 19.713], [9.151, 6.771, 18.087], [3.988, 3.134, 23.415], [7.854, 2.141, 11.24], [4.942, 2.617, 15.585], [5.951, 1.033, 16.294], [8.15, 7.001, 14.395], [8.782, 10.341, 15.596], [1.579, 4.637, 14.03], [5.739, 8.165, 20.079], [2.078, 8.298, 20.002], [7.912, 3.145, 15.741], [0.327, 2.83, 18.196], [7.515, 2.756, 18.009], [2.939, 6.911, 13.935], [7.815, 3.017, 13.139], [4.117, 4.412, 15.101], [7.454, 5.509, 18.192], [4.018, 2.216, 18.375], [9.157, 2.98, 19.987], [2.191, 4.336, 15.871], [2.041, 1.694, 18.387], [4.499, 6.422, 15.048]]}, "structure_after_r2SCAN": {"cell_angstrom": [10.5, 10.5, 29.0], "elements": "O O O O O Si O Si O O O O Si O Si O Si O Si O O O O Si O Si Si Si O Si O O O Si O Si Si O Si Si O O Si O O Si O Si O O O O O O O Si Si O O O O Si O O O O O O Si O O Si O O O O Hf O Hf Hf Hf Hf O O O O O O O Hf O O O O O O Hf O Hf Hf O O O O O O Hf O O O O Hf O Hf O O O Hf O Hf O O O O Hf O O O O O Hf Hf Hf O O Hf Hf O O Hf O Hf Hf Hf O Hg O Sn Hg O O O Hg O O O Hg O O O O Sn Sn Sn", "tags": "11101000101010011001111111101001000111111101001000110011101000000100001011211122222121222121112122121111212211212121222222112212221211111211211211111111111111111111", "positions_angstrom": [[4.315, 1.523, 10.357], [2.723, 8.092, 10.073], [6.084, 5.205, 11.38], [7.817, 4.798, 7.926], [10.641, 3.864, 11.992], [1.522, 1.25, 6.176], [5.402, 3.393, 7.669], [4.64, 0.647, 6.307], [6.568, 10.018, 12.882], [2.52, 8.545, 5.356], [4.147, 4.414, 9.74], [1.077, 5.396, 6.656], [4.337, 0.337, 9.29], [9.558, 6.74, 7.888], [8.636, 4.002, 6.77], [9.307, 1.164, 9.23], [4.2, 8.388, 10.737], [3.071, 0.876, 6.062], [10.462, 2.067, 8.529], [4.218, 8.817, 12.274], [7.76, 9.058, 15.455], [7.378, 6.664, 9.43], [4.277, 0.821, 12.986], [10.074, 5.382, 11.761], [10.271, 1.318, 11.667], [2.142, 5.905, 13.038], [4.982, 9.87, 13.264], [1.106, 8.886, 6.073], [8.764, 5.514, 12.814], [4.436, 5.568, 5.674], [0.708, 10.421, 5.613], [0.759, 2.816, 9.731], [4.964, 9.688, 5.673], [10.241, 6.297, 6.468], [1.336, 2.779, 5.57], [7.736, 9.113, 12.187], [4.512, 4.646, 11.303], [8.459, 9.989, 11.052], [3.86, 1.9, 11.859], [8.903, 1.015, 10.809], [4.908, 7.017, 10.315], [9.502, 5.404, 10.199], [2.011, 4.146, 6.202], [3.236, 5.376, 11.936], [1.316, 8.785, 7.7], [4.153, 4.334, 8.154], [2.264, 2.198, 11.884], [5.995, 3.208, 6.145], [0.04, 7.7, 5.69], [4.352, 5.691, 7.295], [0.803, 6.37, 12.165], [8.832, 8.446, 13.174], [7.597, 3.036, 6.039], [9.241, 5.176, 5.801], [2.832, 10.352, 8.994], [0.792, 2.54, 11.326], [6.423, 6.666, 10.699], [9.753, 3.099, 7.511], [6.959, 7.832, 11.618], [5.626, 4.54, 5.28], [3.855, 8.33, 7.594], [4.02, 8.399, 5.965], [4.667, 7.1, 5.229], [5.421, 1.825, 5.541], [1.115, 1.322, 7.721], [5.053, 9.55, 9.967], [2.792, 3.655, 7.556], [5.012, 0.698, 7.891], [2.661, 8.774, 8.617], [3.067, 4.83, 5.16], [4.68, 3.266, 12.152], [8.626, 5.834, 8.856], [7.325, 8.15, 17.988], [2.14, 3.21, 19.748], [2.226, 2.154, 23.739], [9.306, 2.216, 16.003], [5.678, 6.785, 18.49], [2.195, 2.663, 16.301], [7.476, 8.552, 23.312], [2.224, 5.965, 22.217], [0.476, 8.553, 23.315], [0.476, 3.301, 23.314], [7.476, 7.078, 21.924], [9.184, 8.379, 19.763], [0.475, 9.803, 21.73], [7.481, 0.193, 17.977], [0.476, 1.83, 21.924], [5.727, 7.407, 23.738], [0.476, 4.553, 21.732], [7.44, 4.245, 19.645], [9.224, 9.846, 23.685], [0.385, 8.154, 17.973], [2.179, 5.707, 19.987], [0.355, 5.616, 17.999], [9.225, 2.154, 23.738], [9.195, 0.44, 20.021], [3.976, 8.551, 23.315], [7.475, 1.829, 21.924], [6.043, 9.501, 16.532], [5.725, 5.965, 22.216], [4.728, 10.202, 17.898], [3.866, 7.774, 18.394], [5.724, 5.596, 20.148], [4.326, 5.18, 18.036], [2.225, 7.405, 23.74], [9.232, 5.735, 20.036], [5.724, 0.716, 22.214], [9.225, 7.405, 23.74], [5.785, 0.4, 20.094], [6.166, 6.571, 14.012], [3.973, 4.551, 21.733], [2.022, 6.973, 18.391], [7.475, 9.802, 21.728], [4.015, 4.101, 19.638], [3.974, 9.801, 21.731], [5.753, 3.07, 19.897], [2.223, 9.846, 23.688], [2.225, 0.716, 22.215], [0.476, 7.08, 21.925], [9.226, 0.717, 22.213], [5.725, 2.156, 23.739], [5.725, 4.597, 23.69], [5.521, 7.504, 16.466], [4.862, 9.343, 14.777], [7.475, 3.301, 23.315], [3.976, 1.829, 21.925], [0.427, 0.477, 18.007], [3.975, 7.078, 21.928], [7.473, 4.552, 21.731], [2.222, 4.596, 23.691], [9.198, 1.772, 18.419], [9.226, 5.966, 22.215], [7.445, 9.46, 19.646], [8.94, 6.272, 15.875], [2.634, 6.439, 16.369], [0.434, 9.571, 19.516], [3.962, 9.388, 19.642], [9.225, 4.595, 23.688], [2.346, 0.423, 19.793], [5.815, 1.573, 18.428], [5.726, 9.847, 23.688], [0.407, 4.356, 19.621], [9.146, 6.927, 18.286], [3.976, 3.301, 23.316], [7.704, 2.011, 11.255], [5.17, 2.864, 15.485], [6.044, 1.224, 16.152], [7.952, 7.201, 14.451], [8.536, 10.982, 15.35], [1.62, 4.785, 14.099], [5.745, 8.314, 19.951], [2.068, 8.436, 19.871], [9.009, 4.165, 15.796], [0.271, 3.002, 18.078], [7.453, 2.806, 18.103], [2.925, 7.105, 13.78], [7.775, 3.663, 12.331], [4.298, 4.661, 15.095], [7.471, 5.611, 18.167], [3.989, 2.381, 18.229], [9.188, 3.158, 19.941], [2.41, 4.531, 15.904], [2.004, 1.836, 18.241], [4.418, 6.769, 15.036]]}, "run_times": ["melt and quench of 2 cells with the learned potential PET-MAD, 64 runs (164 atoms): 2,399 to 5,592 s each on 4 vCPUs (AMD EPYC, Intel Xeon).", "r²SCAN relaxation, 123 runs (164 atoms): 128 to 1,615 s each on 16 vCPUs (AMD EPYC, Intel Xeon).", "HSE06 single point, 4 runs (164 atoms): 412 to 1,012 s each on 16 vCPUs (AMD EPYC, Intel Xeon)."]}